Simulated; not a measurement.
{"material": "P4/nmm Ta₂Se(001) on Pmmn CuTe(001)", "family": "joints between two conductors", "design": {"substrate": "CuTe", "film": "Ta2Se", "fit": 1}, "method": "One abrupt interface between two stoichiometric slabs in vacuum, at 0 K, with the film strained to the substrate. Indices are on the axes of each space group's standard setting. Each crystal was relaxed beforehand in r²SCAN+rVV10 in VASP. The learned potential PET-MAD ranked its faces and endings, and with D3 chose the arrangement, and but for magnetic metals and some other magnets set the film's thinning and inner displacements and each slab's far face, which DFT holds as they are. r²SCAN+rVV10 in our DFT code (PAW, 480 eV, dipole correction) relaxed up to 6 Å on each side of the interface, and the same atoms of each slab alone, for up to three pairs of endings. The values are those of the pair with the highest work of separation less the cost of its two cuts, which is the potential's less what the bare slabs gain in DFT.", "check_against_measurements": {"summary": "The works were compared with published values for 30 pairs. The 6 pairs of solid elements, whose values rest on estimated surface energies, were 0.27 J/m² off (root mean square), but the 24 of a metal on a carbide, nitride or boride, mostly measured as liquid drops and then raised by 28% (the median by which the solid metals' calculated surface energies exceed their liquids' measured surface tensions), were 1.3 J/m² too high on average, and their differences hardly beat predicting none (1.15 against 1.26 J/m²). The work functions of 41 faces, nearly all of elements, were 0.31 eV off, and 0.11 eV too low on average. Works between other compounds, and the distance, are unchecked. About a fifth of the library was added after this comparison: most of its magnets, ordered alloys and semimetals, every crystal of over 24 atoms, and those with Pr, Nd or a noble gas.", "properties": {"work of separation": {"bar": "missed, with an error in a change of 1.18 J/m², against a bar of 0.45 and 1.44 for predicting no change", "least_change_taken_as_resolved": "1.45 J/m²"}, "contact potential": {"bar": "missed, with an error in a change of 0.41 eV, against a bar of 0.30 and 0.82 for predicting no change", "least_change_taken_as_resolved": "0.45 eV"}}}, "warnings": ["Nothing tests how far the two crystals would react in time, or whether this interface could be grown. Other faces, endings or oxygen contents can give very different values."], "substrate": {"formula": "CuTe", "space_group": "Pmmn", "lattice_lengths_A": [3.195, 3.984, 7.101], "face": "(001)", "cells_in_the_ending": 1, "outer_planes_before_relaxing": "Te, Cu at 1.7 Å, Cu at 2.2 Å", "on_the_relaxed_bare_face": "each element's outermost atom lies at a depth of 0.0 Å for Te and 1.7 Å for Cu", "bare_work_function_eV": 4.67}, "film": {"formula": "Ta2Se", "space_group": "P4/nmm", "lattice_lengths_A": [3.366, 3.366, 9.98], "face": "(001)", "cells_in_the_ending": 1, "outer_planes_before_relaxing": "Se, Ta at 1.2 Å, Ta at 2.8 Å", "on_the_relaxed_bare_face": "each element's outermost atom lies at a depth of 0.0 Å for Se and 1.3 Å for Ta", "note": "The lattice lengths are the unstrained crystal's, and the bare levels the strained film's.", "bare_work_function_eV": 3.7}, "fit": "7 cells of Ta₂Se(001) on 6 of CuTe(001), with [210] along [210], in 76.4 Å² and 132 atoms; the film is strained by +0.5% and −4.2% in the plane and +2.3% along its normal", "values": {"work_of_separation_J_per_m2": 0.4, "shortest_distance_across_A": 3.43, "contact_potential_eV": -0.97}, "standard_errors": {}, "definitions": {"work_of_separation_J_per_m2": "The energy to part the interface into two relaxed slabs, with the film still strained.", "shortest_distance_across_A": "The shortest distance between an atom of the substrate and one of the film.", "contact_potential_eV": "The film's work function less the substrate's, on the bare faces that join."}, "search": ["the learned potential PET-MAD, with D3's dispersion, relaxed 32 placings, and has a work of separation of 0.42 J/m² for this one", "CuTe ends, before relaxing and in one cell of its face, in Te, Cu at 1.7 Å, Cu at 2.2 Å", "Ta₂Se ends, before relaxing and in one cell of its face, in Se, Ta at 1.2 Å, Ta at 2.8 Å"], "other_endings": [], "bonding": "shortest distance across 3.43 Å (Se–Te, the film's atom first); contacts within 1.17 times their covalent radii and 0.7 Å of both atoms' shortest: none", "structure": {"cell_A": [[6.39, 3.984, 0.0], [-6.39, 7.969, 0.0], [0.0, 0.0, 44.8]], "symbols": "Te Cu Cu Te Te Cu Cu Te Te Cu Cu Te Te Cu Cu Te Te Cu Cu Te Te Cu Cu Te Te Cu Cu Te Te Cu Cu Te Te Cu Cu Te Te Cu Cu Te Te Cu Cu Te Te Cu Cu Te Se Ta Ta Ta Ta Se Se Ta Ta Ta Ta Se Se Ta Ta Ta Ta Se Se Ta Ta Ta Ta Se Se Ta Ta Ta Ta Se Se Ta Ta Ta Ta Se Se Ta Ta Ta Ta Se Se Ta Ta Ta Ta Se Se Ta Ta Ta Ta Se Se Ta Ta Ta Ta Se Se Ta Ta Ta Ta Se Se Ta Ta Ta Ta Se Se Ta Ta Ta Ta Se Se Ta Ta Ta Ta Se", "substrate_atoms": 48, "positions_from_the_learned_potential_A": [[-1.6, 3.97, 6.61], [-1.6, 5.96, 8.28], [3.2, 7.96, 8.8], [-3.2, 5.97, 10.45], [-1.6, 3.99, 13.52], [-1.63, 5.98, 15.17], [-3.2, 4.0, 15.7], [-3.18, 5.98, 17.37], [-1.6, 7.96, 6.61], [-1.6, 9.95, 8.28], [-3.19, 7.96, 8.8], [-3.2, 9.95, 10.45], [-1.61, 7.98, 13.54], [-1.61, 9.96, 15.2], [-3.2, 7.98, 15.72], [3.19, 2.01, 17.4], [-4.79, 7.96, 6.61], [1.6, 1.98, 8.28], [0.01, 11.94, 8.8], [-0.0, 1.98, 10.45], [-4.8, 7.98, 13.55], [1.61, 2.0, 15.2], [6.38, 3.98, 15.72], [-0.02, 2.01, 17.35], [1.6, 3.97, 6.61], [1.6, 5.96, 8.28], [0.01, 3.98, 8.8], [-0.0, 5.97, 10.45], [1.61, 3.98, 13.53], [1.63, 5.98, 15.17], [-0.0, 3.98, 15.67], [-0.0, 5.97, 17.31], [1.6, 7.96, 6.61], [1.6, 9.95, 8.28], [0.01, 7.96, 8.8], [-0.0, 9.95, 10.45], [1.6, 7.98, 13.53], [-4.78, 5.98, 15.19], [0.01, 7.97, 15.68], [0.01, 9.95, 17.36], [4.79, 3.97, 6.61], [4.79, 5.96, 8.28], [3.2, 3.98, 8.8], [3.19, 5.97, 10.45], [4.8, 3.98, 13.54], [4.77, 5.98, 15.18], [3.2, 3.99, 15.72], [3.19, 6.0, 17.37], [2.39, 6.91, 38.19], [2.85, 4.63, 36.94], [2.39, 6.91, 35.31], [2.85, 4.64, 33.76], [2.39, 6.91, 32.11], [2.85, 4.64, 30.85], [2.39, 6.91, 28.02], [2.85, 4.64, 26.76], [2.39, 6.91, 25.1], [2.85, 4.63, 23.57], [2.4, 6.91, 21.93], [2.84, 4.63, 20.68], [-0.35, 8.62, 38.19], [0.11, 6.34, 36.94], [-0.34, 8.62, 35.31], [0.11, 6.34, 33.76], [-0.35, 8.62, 32.11], [0.11, 6.34, 30.85], [-0.34, 8.62, 28.02], [0.11, 6.34, 26.76], [-0.35, 8.62, 25.1], [0.11, 6.34, 23.58], [-0.35, 8.63, 21.93], [0.11, 6.35, 20.73], [3.3, 2.36, 38.19], [-2.63, 8.05, 36.94], [3.31, 2.36, 35.31], [-2.63, 8.05, 33.76], [3.31, 2.36, 32.11], [-2.63, 8.05, 30.85], [3.31, 2.36, 28.02], [-2.63, 8.05, 26.76], [3.31, 2.36, 25.1], [-2.63, 8.05, 23.56], [3.31, 2.36, 21.93], [-2.63, 8.05, 20.66], [0.57, 4.07, 38.19], [1.02, 1.79, 36.94], [0.57, 4.07, 35.31], [1.02, 1.79, 33.76], [0.57, 4.07, 32.11], [1.02, 1.79, 30.85], [0.57, 4.07, 28.02], [1.02, 1.79, 26.76], [0.57, 4.07, 25.1], [1.03, 1.79, 23.57], [0.56, 4.06, 21.93], [1.02, 1.79, 20.71], [-2.17, 5.78, 38.19], [-1.72, 3.5, 36.94], [-2.17, 5.77, 35.31], [-1.71, 3.5, 33.76], [-2.17, 5.77, 32.11], [-1.72, 3.5, 30.85], [-2.17, 5.77, 28.02], [-1.72, 3.5, 26.76], [-2.17, 5.77, 25.1], [-1.72, 3.5, 23.56], [-2.18, 5.77, 21.93], [-1.71, 3.51, 20.65], [-4.91, 7.48, 38.19], [1.93, 9.19, 36.94], [-4.91, 7.48, 35.31], [1.94, 9.19, 33.76], [-4.91, 7.48, 32.11], [1.94, 9.19, 30.85], [-4.91, 7.48, 28.02], [1.94, 9.19, 26.76], [-4.91, 7.48, 25.1], [1.93, 9.19, 23.56], [-4.91, 7.48, 21.93], [1.93, 9.18, 20.68], [5.13, 5.21, 38.19], [-0.8, 10.9, 36.94], [5.13, 5.21, 35.31], [-0.8, 10.9, 33.76], [5.13, 5.2, 32.11], [-0.8, 10.9, 30.85], [5.13, 5.2, 28.02], [-0.8, 10.9, 26.76], [5.13, 5.2, 25.1], [-0.8, 10.9, 23.57], [5.12, 5.21, 21.93], [-0.8, 10.91, 20.68]], "relaxed_positions_A": [[-1.6, 3.97, 6.61], [-1.6, 5.96, 8.28], [3.2, 7.96, 8.8], [-3.2, 5.97, 10.45], [-1.61, 3.98, 13.57], [-1.64, 5.98, 15.2], [-3.2, 4.0, 15.75], [-3.18, 5.98, 17.43], [-1.6, 7.96, 6.61], [-1.6, 9.95, 8.28], [-3.19, 7.96, 8.8], [-3.2, 9.95, 10.45], [-1.61, 7.99, 13.6], [-1.61, 9.96, 15.27], [-3.21, 7.98, 15.79], [3.18, 2.01, 17.46], [-4.79, 7.96, 6.61], [1.6, 1.98, 8.28], [0.01, 11.94, 8.8], [-0.0, 1.98, 10.45], [-4.81, 7.98, 13.61], [1.61, 1.99, 15.26], [6.38, 3.98, 15.79], [-0.04, 2.0, 17.41], [1.6, 3.97, 6.61], [1.6, 5.96, 8.28], [0.01, 3.98, 8.8], [-0.0, 5.97, 10.45], [1.61, 3.96, 13.6], [1.64, 5.97, 15.2], [-0.02, 3.97, 15.71], [-0.01, 5.95, 17.36], [1.6, 7.96, 6.61], [1.6, 9.95, 8.28], [0.01, 7.96, 8.8], [-0.0, 9.95, 10.45], [1.59, 7.98, 13.58], [-4.77, 5.98, 15.23], [0.01, 7.96, 15.74], [0.02, 9.92, 17.42], [4.79, 3.97, 6.61], [4.79, 5.96, 8.28], [3.2, 3.98, 8.8], [3.19, 5.97, 10.45], [4.8, 3.97, 13.61], [4.75, 5.98, 15.21], [3.2, 3.99, 15.79], [3.18, 6.01, 17.42], [2.39, 6.92, 38.26], [2.85, 4.64, 37.02], [2.4, 6.92, 35.39], [2.85, 4.64, 33.84], [2.39, 6.92, 32.19], [2.85, 4.64, 30.93], [2.39, 6.91, 28.1], [2.85, 4.64, 26.84], [2.39, 6.92, 25.18], [2.85, 4.64, 23.63], [2.4, 6.92, 21.98], [2.85, 4.63, 20.73], [-0.35, 8.63, 38.26], [0.11, 6.35, 37.02], [-0.34, 8.62, 35.39], [0.11, 6.35, 33.84], [-0.34, 8.62, 32.19], [0.11, 6.35, 30.93], [-0.34, 8.62, 28.1], [0.11, 6.35, 26.84], [-0.34, 8.62, 25.18], [0.11, 6.35, 23.63], [-0.35, 8.63, 21.99], [0.11, 6.35, 20.77], [3.31, 2.36, 38.26], [-2.63, 8.05, 37.02], [3.31, 2.36, 35.39], [-2.63, 8.05, 33.84], [3.31, 2.36, 32.19], [-2.63, 8.05, 30.93], [3.31, 2.36, 28.1], [-2.63, 8.05, 26.84], [3.31, 2.36, 25.18], [-2.63, 8.05, 23.62], [3.31, 2.36, 21.99], [-2.62, 8.05, 20.72], [0.57, 4.07, 38.26], [1.02, 1.79, 37.02], [0.57, 4.07, 35.39], [1.03, 1.79, 33.84], [0.57, 4.07, 32.19], [1.02, 1.79, 30.93], [0.57, 4.07, 28.1], [1.02, 1.79, 26.84], [0.57, 4.07, 25.18], [1.03, 1.79, 23.63], [0.57, 4.07, 21.98], [1.03, 1.79, 20.75], [-2.17, 5.78, 38.26], [-1.72, 3.5, 37.02], [-2.17, 5.78, 35.39], [-1.71, 3.5, 33.84], [-2.17, 5.78, 32.19], [-1.71, 3.5, 30.93], [-2.17, 5.78, 28.1], [-1.71, 3.5, 26.84], [-2.17, 5.78, 25.18], [-1.71, 3.5, 23.62], [-2.17, 5.77, 21.98], [-1.71, 3.5, 20.7], [-4.91, 7.49, 38.26], [1.93, 9.19, 37.02], [-4.91, 7.49, 35.39], [1.94, 9.19, 33.84], [-4.91, 7.49, 32.19], [1.94, 9.19, 30.93], [-4.91, 7.48, 28.1], [1.94, 9.19, 26.84], [-4.91, 7.48, 25.18], [1.94, 9.19, 23.63], [-4.91, 7.48, 21.98], [1.93, 9.19, 20.73], [5.13, 5.21, 38.26], [-0.8, 10.9, 37.02], [5.13, 5.21, 35.39], [-0.8, 10.9, 33.84], [5.13, 5.21, 32.19], [-0.8, 10.9, 30.93], [5.13, 5.21, 28.1], [-0.8, 10.9, 26.84], [5.13, 5.21, 25.18], [-0.8, 10.9, 23.63], [5.13, 5.22, 21.98], [-0.8, 10.91, 20.74]], "largest_force_eV_per_A": 0.038}, "run_times": ["structure search with the learned potential PET-MAD and D3 (132 atoms): 132 s on 16 vCPUs (Intel Xeon).", "r²SCAN+rVV10 relaxation of a slab in our DFT code, 3 runs (48 to 132 atoms): 43 to 428 s each on 16 vCPUs (AMD EPYC, Intel Xeon).", "r²SCAN+rVV10 single point of a slab in our DFT code, 3 runs (48 to 132 atoms): 49 to 508 s each on 16 vCPUs (AMD EPYC, Intel Xeon)."]}